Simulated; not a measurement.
{"formula": "CrCu5Ga2", "space_group": "P4/mmm", "property": "plasma frequency and Fermi velocity", "method": {"name": "r²SCAN", "program": "The DFT code and BoltzTraP2 26.3.1", "known_error": "In our tests on 28 metals, its plasma frequencies missed the measured ones by 13% in the median and were mostly too high, most of all in the magnets Fe and FeSn, at 1.7 and 2.6 times the measured."}, "notes": ["BoltzTraP2 interpolated the bands from 1176 irreducible k-points. The sums over the Fermi surface are at 300 K, without spin–orbit coupling, averaged over magnetic domains. The plasma frequency is Drude's, unscreened. All electrons are taken to have one mean free path λ, which isn't calculated. Correlations that make electrons heavier are left out.", "These are the figures of the magnetic order that is given, and can change much with that order.", "The remaining notes are on the crystal's structure and ground state.", "r²SCAN puts the magnetic metals Cr, Fe and Co too low in energy beside many of their compounds, so one that has been made can seem unstable, most of all where that element is among its competing phases.", "r²SCAN can give a metal moments that are too large, or that the real one lacks, and can choose the wrong order."], "caution": "The crystal's structure or ground state is in some doubt; see the notes after the results.", "structure": {"cell": {"a": 3.865, "c": 6.772}, "sites": [["Cr", "1a", 0, 0, 0], ["Cu", "1d", 0.5, 0.5, 0.5], ["Cu", "4i", 0, 0.5, 0.2606], ["Ga", "1b", 0, 0, 0.5], ["Ga", "1c", 0.5, 0.5, 0]], "relaxed_in": "r²SCAN", "starting_structure": "a calculated one from the Open Quantum Materials Database"}, "values": {"plasma_frequency_eV": 4.09, "rms_fermi_velocity_1e5_m_per_s": 5.43, "resistivity_times_mean_free_path_1e-16_ohm_m2": 16.8, "lowest_plasma_frequency_eV": 4.05, "highest_plasma_frequency_eV": 4.11, "resistivity_times_mean_free_path_along_best_axis_1e-16_ohm_m2": 16.6, "resistivity_times_mean_free_path_along_worst_axis_1e-16_ohm_m2": 17.2}, "ground_state": {"method": "r²SCAN", "program": "dft", "energy_above_hull_meV_per_atom": 56, "magnetic_order": "antiferromagnetic"}, "notes_on_the_results": {"notes": ["The plasma frequency is 4.11 eV in the ab plane and 4.05 along c, with a root mean square of 4.09. On their own k-mesh, these sums have 0.27 states per eV and atom at the Fermi level.", "The resistivity times λ is 16.6 × 10⁻¹⁶ Ω m² in the ab plane and 17.2 along c, with a harmonic mean of 16.8.", "The remaining notes are on the crystal's structure and ground state.", "The crystal's relaxation moved far from the starting structure.", "In its magnetic order, a distortion shifts atoms by up to 0.01 Å, which is averaged out in the structure that is given."]}, "run_times": {"this_property": ["r²SCAN single point with band energies, 11 runs (16 atoms, 450 k-points, spin-polarised): from 25 s (bands at 75 k-points) to 2.0 min (bands at 320 k-points) on 16 vCPUs, summing to 12 min.", "BoltzTraP2, band interpolation and Boltzmann transport, 4 runs (16 atoms, 14 bands): from 7 s (75 irreducible k-points) to 12 s (1,176 irreducible k-points) on 4 vCPUs (AMD EPYC), summing to 37 s.", "Together these used 3.2 vCPU-hours."]}}